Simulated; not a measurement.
{"formula": "Na2Ga2GeSe6", "space_group": "Fdd2", "property": "piezoelectric response", "method": {"name": "r²SCAN+rVV10, from the Berry phases and stresses of strained cells, the Born charges and the vibrations at Γ, at 0 K, with the response to a field in r²SCAN", "program": "dft", "known_error": "In our tests of r²SCAN on three crystals like wurtzite, d₃₃ was 2 to 20% from the measured one, and a soft crystal's coefficients, or those whose electrons' and atoms' parts largely cancel, can be much further off."}, "notes": ["The coefficients are the independent ones of one domain, in Voigt's notation, with x along a and y in the plane of a and b. e is for a held strain, and d for a free crystal. Both change sign in the inverted crystal.", "The remaining notes are on the crystal's structure and ground state.", "The gap in r²SCAN+rVV10 is typically 20 to 30% too narrow, by our tests."], "caution": "Some of these results are doubtful; see the notes after them.", "values": {"largest_longitudinal_e_C_per_m2": 0.45, "largest_longitudinal_d_pC_per_N": null, "largest_shear_d_pC_per_N": null, "size_of_hydrostatic_d_pC_per_N": 1.5, "largest_longitudinal_g_mV_m_per_N": null, "largest_thickness_coupling_k2_percent": null, "largest_shear_thickness_coupling_k2_percent": null, "largest_clamped_film_e31f_C_per_m2": null, "largest_harvesting_figure_GPa": null, "e_C_per_m2": {"e15": 0.13, "e24": -0.55, "e31": 0.03, "e32": -0.15, "e33": 0.14}, "d_pC_per_N": null, "elastic_constants_GPa": {"C11": 57.1, "C12": 18.9, "C13": 26.9, "C22": 47.0, "C23": 15.1, "C33": 31.8, "C44": 2.9, "C55": 14.8, "C66": 10.8}}, "structure": {"cell": {"a": 13.199, "b": 23.62, "c": 7.531}, "sites": [["Na", "16b", 0.084, 0.2042, 0], ["Ga", "16b", 0.1112, 0.1164, 0.538], ["Ge", "8a", 0, 0, 0.2481], ["Se", "16b", 0.0459, 0.4223, 0.5705], ["Se", "16b", 0.0621, 0.3594, 0.0773], ["Se", "16b", 0.1078, 0.2716, 0.6759]], "relaxed_in": "r²SCAN+rVV10", "starting_structure": "a calculated one from the Materials Cloud three-dimensional crystals database, as copied in the data set Massive Atomic Diversity"}, "ground_state": {"method": "r²SCAN+rVV10", "program": "dft", "energy_above_hull_meV_per_atom": 0, "magnetic_order": "none"}, "notes_on_the_results": {"notes": ["Strain coefficients, for a free crystal, as calculated but too unsure to count: d₁₅ = 8.7, d₂₄ = −191, d₃₁ = −1.7, d₃₂ = −5.2 and d₃₃ = 8.4 pC/N.", "The longitudinal e is largest in size along (x, y, z) = (0.00, 0.84, 0.55), at −0.45 C/m². Of that, +0.26 comes from the electrons with the atoms held, and −0.71 from the atoms' shifts.", "The coupling k² of a plate's longitudinal thickness vibration is too unsure to count as a result, since a strain or a vibration is so soft that a small error in its stiffness would change it by more than a quarter. A shear thickness vibration's k² is too unsure to count as a result, since a small error in the forces would change it by more than a quarter.", "A clamped film's transverse coefficient e₃₁,f is too unsure to count as a result, since a small error in the forces would change it by more than a quarter.", "The strain coefficients d are too unsure to count one by one, since together they would change by more than a quarter with C₁₁, C₂₂, … C₆₆ each 1 GPa stiffer and the vibrations stiffer by their likely error. Most of that change comes from the vibrations, the lowest of which is at 30 cm⁻¹. So stiffened, the largest longitudinal d would be 31.4 pC/N, a plate's largest voltage coefficient g would be 288 mV m/N and the largest shear coefficient would be 80.0 pC/N. The hydrostatic coefficient, which is the polarisation that an equal pressure on all sides gives, is less sensitive, and is 1.5 pC/N in size. For a field along the polar axis, in whichever sense gives the larger result, the least of the three principal strain coefficients is −5.2 pC/N.", "Those oversensitive figures came out as follows: the longitudinal k² 6.1%, the shear k² 51.1%, e₃₁,f 0.98 C/m², e₃₁,f²/ε 7.5 GPa, the largest longitudinal d 73.9 pC/N, a plate's largest g 492.0 mV m/N and the largest shear coefficient 190.9 pC/N."]}, "run_times": {"this_property": ["r²SCAN+rVV10 finite-difference Γ-point phonons with their ground state (22 atoms, 24 k-points): 6.2 min on 16 vCPUs (Intel Xeon).", "r²SCAN DFPT permittivity and Born charges with their ground state (22 atoms, 24 k-points, further k-points of its own for the field's response): 82 s on 16 vCPUs (Intel Xeon).", "r²SCAN+rVV10 single point with Berry-phase polarisation, 7 runs (22 atoms, 4×4×4 k-mesh): 15 to 32 s each on 16 vCPUs, summing to 2.4 min.", "Together these used 2.6 vCPU-hours."]}}